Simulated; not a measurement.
{"formula": "YTiAsO", "space_group": "P4/nmm", "property": "magnetic ground state among collinear orders", "method": {"name": "r²SCAN", "program": "dft", "known_error": "On metals with no moment on V to Ni or in an f shell in our tests, it told rightly whether a magnet has a net moment or is an antiferromagnet in 4 of 7, gave moments to 7 of 18 that have no magnetic order, and made weak magnets' moments several times too large. Its competing phases and elements may have used any of our builds. Put on one zero, their energies agreed within 0.13 meV per atom in nine of ten, but about one magnetic run in fifty ended in another state."}, "caution": "Some of these results are doubtful; see the notes after them.", "structure": {"origin_choice": 2, "cell": {"a": 4.01, "c": 8.683}, "sites": [["Y", "2c", 0.25, 0.25, 0.3793], ["Ti", "2a", 0.75, 0.25, 0], ["As", "2c", 0.25, 0.25, 0.8193], ["O", "2b", 0.75, 0.25, 0.5]], "relaxed_in": "r²SCAN", "starting_structure": "a calculated one from the Open Quantum Materials Database"}, "values": {"magnetic_order": "none", "kind_of_order_is_decided_in_this_method": true, "net_moment_μB_per_formula_unit": 0.0, "list_of_orders": [{"order": "parallel spins", "energy_meV_per_magnetic_atom": -1.2}, {"order": "no moments", "energy_meV_per_magnetic_atom": 0}]}, "ground_state": {"method": "r²SCAN", "program": "dft", "energy_above_hull_meV_per_atom": 110}, "notes_on_the_results": {"notes": ["By their coarse meshes of k-points, the list's energies can be several meV off.", "This is the lowest state found from seven collinear starts. The list's distances and energies, per Ti, are from rougher runs with fewer k-points, on the structure relaxed from parallel spins. With the two compared states relaxed and with the full k-points, the lowest of them loses its moments."]}}